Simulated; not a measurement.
{"material": "amorphous SiO₂/largely crystalline HfO₂ with an oxide layer of 50% Nb and 50% W", "family": "dipole layers between amorphous silica and largely crystalline hafnia", "design": {"dopant": "W", "codopant": "Nb", "share": 50}, "added_cations_1e14_per_cm2": {"Nb": 3.63, "W": 3.63}, "method": "Learned potentials made this structure. NEP89 quenched the two films, and PET-MAD relaxed them, and then, with every mass set to 25 u, melted the middle of the stack at 5000 K, held it at 3200 K for 4.5 ps, cooled it to 1400 K in 9 ps and then to 100 K, and relaxed it. r²SCAN at 500 eV (PAW, Γ point, dipole correction) then relaxed it for up to 12 steps, towards 0.12 eV/Å. Atoms tagged 0 stayed where the potentials put them, and those tagged 2 moved as one body. The undoped stacks' and crystalline oxides' values were calculated beforehand in the DFT code, with the same PAW files. A threshold shift is the vacuum step of a blank, which is the same stack with a layer of HfO₂, less this stack's.", "check_against_measurements": "This method missed its check: for six elements, differences between mean shifts were 0.32 V off, where 0.25 was allowed and predicting no change gives 0.44. That supports a large change's direction, and not its size. The other quantities are unchecked. No measured shift was compared for Nb. No measured shift was compared for W.", "limits": "There is no silicon channel, gate metal or fixed charge, and the layer was put at the interface by hand. The potentials have no explicit long-range electrostatics. PET-MAD's energies favour large dipoles more than r²SCAN's do, so it probably exaggerates differences between layers. The slab's free faces can set its gap. The melt's height is fixed by an assumed volume for each oxide, which the added thickness mostly repeats.", "note": "This is one small glass. Its step scatters from glass to glass by 0.6 to 1.2 V, depending on the layer, so only the mean of many is a prediction. A state's shares are as the DFT code divides it among the atoms, and another division would give other shares.", "zero_of_the_shifts": "The blank only adds HfO₂ to HfO₂, which should shift nothing, yet its vacuum step lies 0.26 ± 0.05 V from that of the stack with no layer, for an unknown cause. So the zero of these shifts is unsure by about that much, and those from the blank were mostly more negative than the measured ones. This layer's mean shift is negative from the blank and positive from the stack with no layer, so the calculation doesn't show which way it moves a threshold.", "threshold_shift_of_all_cells_V": {"mean": -0.251, "standard_error": 0.067, "cells": 125, "mean_from_the_stack_with_no_layer": 0.015}, "r2SCAN": {"vacuum_step_hafnia_less_silica_eV": -1.924, "slab_gap_eV": 3.031, "highest_filled_state_shares": {"O": 0.96, "Si": 0.01, "Hf": 0.01, "Nb": 0.01, "W": 0.01}, "lowest_empty_state_shares": {"O": 0.38, "Si": 0.0, "Hf": 0.06, "Nb": 0.03, "W": 0.54}, "threshold_shift_V": 0.908, "largest_force_left_eV_per_angstrom": 0.117, "dopants": {"Nb": {"effective_coordination_number": 4.68, "oxygen_bond_angstrom": 1.924, "share_of_its_oxygens_on_Si": 0.26, "share_of_its_oxygens_on_Hf": 0.42}, "W": {"effective_coordination_number": 4.19, "oxygen_bond_angstrom": 1.82, "share_of_its_oxygens_on_Si": 0.18, "share_of_its_oxygens_on_Hf": 0.41}}, "Si_O_Si_bridges": 44, "oxygens_on_one_Si": 8, "O_O_bonds": 0}, "structure_from_the_learned_potentials": {"cell_angstrom": [10.5, 10.5, 30.0], "elements": "O Si O O O Si Si Si Si O O Si O O O O Si O O O O O O Si O Si O O O O O Si O O O O Si O O Si O O Si O Si Si O O O Si Si Si Si O Si Si O Si O O O Si Si O O O O O O O O O O Hf O O O Hf Hf Hf O O O Hf O O O O Hf Hf Hf Hf O Hf Hf O O O O O Hf Hf O O O Hf Hf Hf O O O O O O O Hf O O O O O O O Hf O O Hf Hf Hf O O Hf O O O O Hf O O O O O O Hf Nb W Nb Nb O O W Nb O O O O O O O O O O O O O O O O O W W O O O", "tags": "100111011111110000011000110101110111101010111000010100011101000001110001222211122121211111112122112221212221222211121112211212122111221122112212111111111111111111111111111111", "positions_angstrom": [[4.665, 9.073, 12.091], [4.524, 10.298, 5.754], [1.972, 4.996, 6.3], [3.227, 0.197, 9.559], [1.87, 2.398, 10.693], [3.281, 1.577, 10.454], [3.104, 3.962, 6.87], [0.911, 5.874, 13.087], [5.852, 8.702, 11.065], [0.956, 8.388, 10.133], [9.81, 5.595, 13.286], [0.905, 8.737, 11.716], [3.831, 1.097, 11.906], [10.073, 3.83, 10.6], [4.598, 0.019, 7.392], [3.506, 0.895, 5.09], [0.924, 6.164, 6.765], [7.426, 4.479, 6.147], [9.435, 8.549, 8.464], [1.495, 4.673, 12.153], [7.227, 9.446, 11.436], [1.912, 10.171, 6.695], [0.801, 6.593, 8.334], [9.848, 1.529, 6.098], [1.064, 7.332, 12.465], [9.025, 4.688, 14.35], [3.828, 8.836, 5.53], [0.203, 2.422, 12.79], [4.62, 3.964, 6.203], [2.206, 3.386, 14.798], [4.928, 4.989, 10.549], [10.397, 7.513, 9.277], [3.237, 8.404, 8.048], [8.526, 0.836, 12.554], [7.802, 5.531, 15.044], [6.057, 5.285, 12.924], [3.598, 10.17, 12.667], [7.57, 10.186, 7.347], [8.296, 3.452, 13.605], [2.565, 8.672, 6.574], [9.923, 9.371, 11.884], [9.697, 3.078, 6.505], [0.805, 3.312, 11.55], [6.229, 7.145, 11.102], [6.228, 5.562, 11.335], [2.15, 1.126, 5.974], [9.974, 0.565, 7.411], [9.91, 5.659, 6.381], [6.497, 2.114, 6.734], [4.658, 4.103, 9.235], [7.138, 0.727, 6.164], [8.638, 10.21, 11.362], [8.919, 4.444, 6.853], [8.658, 4.427, 8.471], [4.135, 9.626, 8.677], [8.982, 4.883, 10.001], [5.363, 9.083, 9.557], [6.234, 5.667, 14.459], [6.092, 4.233, 8.349], [2.077, 9.704, 12.255], [2.488, 2.455, 6.869], [8.942, 10.105, 8.229], [6.124, 3.7, 6.806], [1.508, 7.546, 6.091], [8.492, 1.073, 5.319], [7.591, 4.852, 10.838], [8.81, 0.175, 9.788], [9.492, 6.442, 10.104], [3.309, 4.565, 8.335], [6.03, 0.002, 5.218], [0.724, 1.404, 5.241], [4.337, 2.579, 9.712], [3.51, 2.712, 23.092], [5.26, 3.829, 23.373], [0.014, 5.239, 22.891], [5.254, 5.2, 24.842], [0.399, 5.992, 16.607], [6.878, 10.453, 20.67], [6.974, 5.381, 20.849], [7.013, 1.246, 24.482], [7.011, 10.49, 22.9], [1.728, 1.395, 20.993], [1.759, 10.45, 24.854], [5.244, 2.684, 19.551], [7.008, 7.963, 23.083], [3.448, 9.342, 19.418], [1.662, 9.378, 21.273], [4.693, 8.617, 17.197], [1.789, 8.017, 19.699], [3.526, 0.242, 20.82], [10.465, 5.544, 20.776], [1.858, 2.807, 19.441], [3.499, 5.24, 22.891], [0.195, 0.243, 17.139], [8.764, 3.828, 23.376], [8.757, 5.203, 24.843], [3.378, 6.797, 19.328], [5.218, 4.041, 21.216], [8.766, 10.45, 24.852], [5.261, 10.451, 24.856], [5.258, 9.081, 23.383], [3.529, 5.46, 20.782], [3.507, 10.488, 22.899], [5.42, 3.244, 17.572], [0.013, 2.713, 23.093], [3.504, 6.491, 24.476], [1.761, 3.83, 23.379], [0.066, 0.231, 20.716], [0.012, 10.491, 22.895], [0.007, 7.965, 23.086], [5.264, 2.393, 24.902], [1.753, 7.643, 24.906], [3.611, 4.154, 19.175], [5.394, 6.578, 20.756], [5.309, 1.308, 21.086], [3.512, 1.244, 24.482], [2.878, 5.292, 16.738], [7.199, 3.796, 19.514], [5.282, 0.6, 16.554], [1.763, 2.393, 24.91], [5.258, 7.641, 24.904], [0.164, 8.9, 16.138], [3.511, 1.631, 19.265], [7.006, 6.494, 24.472], [5.244, 4.865, 15.402], [7.003, 5.239, 22.887], [5.03, 8.021, 19.141], [8.759, 9.081, 23.379], [0.013, 1.242, 24.483], [8.82, 9.44, 21.051], [1.742, 4.095, 21.077], [8.908, 8.248, 19.121], [7.015, 2.714, 23.089], [8.754, 7.643, 24.903], [5.246, 9.303, 21.211], [8.844, 4.157, 21.29], [1.756, 9.081, 23.38], [3.506, 7.964, 23.092], [6.117, 7.263, 14.794], [10.317, 4.062, 19.288], [1.757, 5.201, 24.853], [8.762, 2.394, 24.909], [0.051, 6.961, 19.331], [0.007, 6.495, 24.476], [3.802, 9.876, 16.132], [1.404, 4.288, 15.998], [4.672, 4.89, 17.228], [7.15, 0.799, 16.929], [1.992, 7.877, 17.652], [2.258, 0.103, 16.894], [1.324, 7.523, 16.087], [9.271, 1.845, 13.961], [3.85, 10.365, 14.244], [8.344, 7.479, 17.282], [8.453, 6.637, 20.441], [8.715, 10.31, 17.683], [8.909, 7.993, 14.435], [0.18, 1.523, 18.983], [5.655, 6.175, 18.088], [0.207, 9.46, 19.086], [10.071, 3.9, 15.321], [1.733, 6.585, 21.184], [8.499, 2.445, 17.799], [10.292, 1.068, 15.368], [7.173, 9.573, 15.829], [6.565, 1.112, 18.935], [1.465, 3.144, 17.403], [6.926, 8.868, 19.304], [7.748, 1.624, 15.423], [7.694, 7.905, 15.622], [8.874, 2.91, 19.442], [2.781, 8.251, 15.248], [1.593, 5.971, 14.552], [8.733, 1.501, 20.633]]}, "structure_after_r2SCAN": {"cell_angstrom": [10.5, 10.5, 30.0], "elements": "O Si O O O Si Si Si Si O O Si O O O O Si O O O O O O Si O Si O O O O O Si O O O O Si O O Si O O Si O Si Si O O O Si Si Si Si O Si Si O Si O O O Si Si O O O O O O O O O O Hf O O O Hf Hf Hf O O O Hf O O O O Hf Hf Hf Hf O Hf Hf O O O O O Hf Hf O O O Hf Hf Hf O O O O O O O Hf O O O O O O O Hf O O Hf Hf Hf O O Hf O O O O Hf O O O O O O Hf Nb W Nb Nb O O W Nb O O O O O O O O O O O O O O O O O W W O O O", "tags": "100111011111110000011000110101110111101010111000010100011101000001110001222211122121211111112122112221212221222211121112211212122111221122112212111111111111111111111111111111", "positions_angstrom": [[4.615, 9.075, 12.027], [4.524, 10.298, 5.754], [1.972, 4.996, 6.3], [3.221, 0.188, 9.545], [1.862, 2.391, 10.597], [3.28, 1.582, 10.406], [3.104, 3.962, 6.87], [0.904, 5.867, 12.93], [5.832, 8.698, 11.04], [0.96, 8.404, 10.096], [9.802, 5.594, 13.139], [0.888, 8.766, 11.667], [3.822, 1.122, 11.867], [10.043, 3.811, 10.542], [4.598, 0.019, 7.392], [3.506, 0.895, 5.09], [0.924, 6.164, 6.765], [7.426, 4.479, 6.147], [9.435, 8.549, 8.464], [1.494, 4.691, 11.983], [7.202, 9.434, 11.435], [1.912, 10.171, 6.695], [0.801, 6.593, 8.334], [9.848, 1.529, 6.098], [1.066, 7.366, 12.422], [8.987, 4.689, 14.178], [3.828, 8.836, 5.53], [0.204, 2.429, 12.69], [4.62, 3.964, 6.203], [2.17, 3.319, 14.611], [4.888, 5.005, 10.506], [10.396, 7.515, 9.266], [3.237, 8.404, 8.048], [8.502, 0.865, 12.452], [7.774, 5.528, 14.902], [6.007, 5.196, 12.835], [3.566, 10.186, 12.594], [7.57, 10.186, 7.347], [8.246, 3.471, 13.431], [2.565, 8.672, 6.574], [9.895, 9.367, 11.836], [9.697, 3.078, 6.505], [0.8, 3.304, 11.445], [6.195, 7.142, 11.096], [6.198, 5.556, 11.274], [2.15, 1.126, 5.974], [9.974, 0.565, 7.411], [9.91, 5.659, 6.381], [6.497, 2.114, 6.734], [4.656, 4.096, 9.21], [7.138, 0.727, 6.164], [8.607, 10.196, 11.319], [8.919, 4.444, 6.853], [8.658, 4.427, 8.471], [4.135, 9.626, 8.677], [8.973, 4.894, 9.985], [5.381, 9.086, 9.528], [6.191, 5.621, 14.344], [6.092, 4.233, 8.349], [2.034, 9.756, 12.208], [2.488, 2.455, 6.869], [8.942, 10.105, 8.229], [6.124, 3.7, 6.806], [1.508, 7.546, 6.091], [8.492, 1.073, 5.319], [7.571, 4.873, 10.792], [8.778, 0.179, 9.766], [9.505, 6.443, 10.106], [3.309, 4.565, 8.335], [6.03, 0.002, 5.218], [0.724, 1.404, 5.241], [4.352, 2.568, 9.677], [3.397, 2.642, 22.841], [5.148, 3.759, 23.122], [-0.099, 5.169, 22.64], [5.141, 5.13, 24.591], [0.319, 5.955, 16.373], [6.786, 10.372, 20.438], [6.843, 5.336, 20.587], [6.9, 1.176, 24.232], [6.898, 10.419, 22.65], [1.629, 1.317, 20.771], [1.646, 10.38, 24.604], [5.154, 2.579, 19.338], [6.895, 7.893, 22.832], [3.353, 9.262, 19.18], [1.559, 9.299, 21.029], [4.655, 8.458, 17.001], [1.688, 7.933, 19.463], [3.422, 0.161, 20.578], [10.345, 5.475, 20.529], [1.768, 2.72, 19.222], [3.386, 5.17, 22.64], [0.146, 0.16, 16.936], [8.651, 3.758, 23.125], [8.644, 5.132, 24.592], [3.285, 6.716, 19.094], [5.116, 3.965, 20.973], [8.653, 10.38, 24.602], [5.148, 10.381, 24.605], [5.145, 9.011, 23.132], [3.416, 5.385, 20.548], [3.394, 10.418, 22.648], [5.322, 3.145, 17.365], [-0.1, 2.643, 22.843], [3.391, 6.421, 24.226], [1.648, 3.76, 23.128], [-0.029, 0.158, 20.473], [-0.101, 10.42, 22.644], [-0.106, 7.894, 22.836], [5.151, 2.323, 24.651], [1.64, 7.573, 24.655], [3.51, 4.074, 18.95], [5.253, 6.521, 20.616], [5.208, 1.221, 20.873], [3.399, 1.173, 24.232], [2.811, 5.239, 16.559], [7.097, 3.728, 19.285], [5.203, 0.506, 16.453], [1.65, 2.322, 24.659], [5.146, 7.57, 24.654], [0.098, 8.835, 15.901], [3.419, 1.554, 19.05], [6.893, 6.423, 24.221], [5.212, 4.849, 15.313], [6.89, 5.169, 22.636], [4.94, 7.942, 18.959], [8.646, 9.011, 23.128], [-0.1, 1.172, 24.232], [8.727, 9.375, 20.806], [1.626, 4.019, 20.841], [8.812, 8.184, 18.863], [6.902, 2.644, 22.838], [8.641, 7.573, 24.652], [5.139, 9.225, 20.962], [8.727, 4.1, 21.048], [1.644, 9.011, 23.129], [3.393, 7.894, 22.841], [6.048, 7.23, 14.589], [10.2, 3.991, 19.05], [1.644, 5.131, 24.602], [8.649, 2.323, 24.658], [-0.053, 6.888, 19.091], [-0.106, 6.425, 24.225], [3.75, 9.79, 16.01], [1.372, 4.229, 15.807], [4.596, 4.813, 17.112], [7.093, 0.757, 16.72], [1.914, 7.815, 17.43], [2.197, 0.036, 16.739], [1.27, 7.465, 15.854], [9.243, 1.885, 13.83], [3.819, 10.357, 14.173], [8.267, 7.441, 17.031], [8.34, 6.571, 20.188], [8.632, 10.247, 17.464], [8.826, 7.973, 14.173], [0.096, 1.452, 18.759], [5.64, 6.015, 18.046], [0.12, 9.383, 18.844], [10.027, 3.861, 15.129], [1.623, 6.504, 20.941], [8.405, 2.377, 17.572], [10.228, 1.053, 15.228], [7.092, 9.556, 15.586], [6.508, 1.051, 18.751], [1.405, 3.073, 17.199], [6.834, 8.788, 19.084], [7.658, 1.607, 15.221], [7.628, 7.894, 15.377], [8.758, 2.849, 19.215], [2.734, 8.195, 15.038], [1.603, 5.886, 14.386], [8.656, 1.442, 20.407]]}, "run_times": ["melt and quench of 2 cells with the learned potential PET-MAD, 64 runs (174 atoms): 2,181 to 5,642 s each on 4 vCPUs (AMD EPYC, Intel Xeon).", "r²SCAN relaxation, 128 runs (174 atoms): 111 to 949 s each on 16 vCPUs (AMD EPYC, Intel Xeon).", "HSE06 single point, 4 runs (174 atoms): 442 to 530 s each on 16 vCPUs (AMD EPYC)."]}